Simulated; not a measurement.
{"molecule": "Ni(MeCp)(allyl)", "what": "The cross section and rate for the ionisation of (allyl)(methylcyclopentadienyl)nickel by electrons, with its polarisability, in the gas", "formula": "C9H12Ni", "ligands": {"MeCp": "methylcyclopentadienyl", "allyl": "allyl"}, "about": "Each species is calculated as one molecule in vacuum, in its lowest form found. Molecules are chosen to fill series, and some have never been made.", "series": ["The ions of M(MeCp)(allyl), in the gas", "The ions of Ni(allyl)X, in the gas", "The ions of Ni(MeCp)X, in the gas", "The ions of Ni(MeCp)₂₋ₙ(allyl)ₙ, in the gas"], "method": {"structure": "The lowest form found of the neutral, a singlet, from starts that the learned potential OrbMol-v2 proposed. It was relaxed in ωB97X-D3(BJ), in PySCF.", "cross_section": "The binary-encounter-Bethe (BEB) model of Kim and Rudd (Phys. Rev. A 50, 3954), a formula with no fitted constant, on the binding and kinetic energies of Hartree–Fock orbitals from PySCF 2.15.1. Those are in def2-TZVP. The level with the largest share (60%) of the orbital that ωB97X-D3(BJ)'s ion lacks is moved to ωB97M-V's vertical ionisation energy, as is any that lies above that, and the others keep Hartree–Fock's energies, which are often too deep. The rates depend strongly on those levels, so they're rougher than the peak. It's the total over all the ions that a collision gives, but leaves out excitation followed by autoionisation. Orbitals of like energies are listed together. Atoms beyond Ne have that basis uncontracted, and SBKJC core potentials, after Huo and Kim (Chem. Phys. Lett. 319, 576). Ionisation from those cores is left out.", "on_G₀W₀'s_levels": "The same sum, on ωB97X-D3(BJ)'s orbitals in that basis, with their binding energies from PySCF's G₀W₀ (density-fitted, by analytic continuation), and with no level moved. Each estimates a band of the photoelectron spectrum, without spin–orbit coupling, though beyond about 20 eV a real band often breaks up into satellites. Levels that DFT puts deeper than 40 eV only keep DFT's energies, and are marked so. A level's make-up is Löwdin's, in the free atoms' orbitals.", "dipole_and_polarisability": "ωB97M-V without its VV10 term, in PySCF, with all electrons in x2c-TZVPPall and diffuse functions. The polarisability is the electronic part alone, from the dipole in small static fields."}, "checks_against_measurements": ["On 1 measured peak cross section of a transition metal's compound, BEB on Hartree–Fock's levels is off by 0.30 Å² (2.0%), but that is too few to judge. BEB on G₀W₀'s levels is off by 9.7%.", "The rates, and the cross sections away from the peak, aren't checked.", "On 23 measured first photoelectron bands of transition metals' compounds (mostly closed shells), G₀W₀ is off by a mean of 0.25 eV (2.6%) and at most 0.7 eV, which passes the limit of 5% that was set beforehand. Their deeper levels aren't checked.", "On 16 measured polarisabilities (of hydrides, halides, three metallocenes and OsO4), ωB97M-V is off by a mean of 0.31 Å³ (3.6%), which passes the limit of 6% that was set beforehand, as do its trends. It had no case like this one, so this counts as unchecked."], "doubts": ["Some of these results are doubtful; see the notes after them."], "vertical_ionisation_energy_eV": {"ωB97M-V": 6.84, "PBE0-D3(BJ)": 6.7, "r²SCAN-D4": 6.69, "B2GP-PLYP-D3(BJ)": 7.74}, "Hartree–Fock_orbitals_[binding_eV,kinetic_eV,electrons]": [[8.1, 45.6, 2, "moved to the ionisation energy"], [8.7, 29.7, 2], [9.2, 64.5, 2], [11.8, 39.0, 2], [13.2, 74.0, 2], [13.3, 128.5, 2], [13.7, 97.8, 2], [13.9, 54.3, 2], [14.1, 72.0, 2], [14.2, 43.4, 2], [14.5, 92.9, 2], [14.6, 112.9, 2], [15.0, 66.4, 2], [15.6, 31.0, 2], [15.7, 102.9, 2], [15.8, 128.9, 2], [16.2, 77.5, 4], [18.0, 41.0, 2], [18.8, 71.4, 2], [19.7, 38.7, 2], [20.1, 37.1, 2], [20.8, 37.2, 2], [24.5, 39.0, 4], [26.2, 42.5, 2], [27.5, 38.0, 2], [29.6, 40.6, 2], [32.0, 38.2, 2], [87.4, 126.3, 6], [133.4, 66.5, 2], [305.5, 435.9, 18]], "BEB_cross_section_Å²": {"8 eV": 0.297, "10 eV": 1.13, "12 eV": 2.16, "15 eV": 3.94, "20 eV": 7.89, "30 eV": 14.2, "50 eV": 20.3, "70 eV": 22.0, "100 eV": 22.0, "200 eV": 18.4, "500 eV": 11.4, "1000 eV": 7.05}, "its_peak": {"eV": 84, "Å²": 22.2}, "BEB_rate_coefficient_for_Maxwellian_electrons_m³_per_s": {"kT = 2 eV": {"value": 1.3e-15, "with_the_methods'_highest_and_lowest_ionisation_energies": [9.2e-16, 1.4e-15]}, "kT = 3 eV": {"value": 6.8e-15, "with_the_methods'_highest_and_lowest_ionisation_energies": [5.6e-15, 7.1e-15]}, "kT = 5 eV": {"value": 3.4e-14, "with_the_methods'_highest_and_lowest_ionisation_energies": [3e-14, 3.4e-14]}, "kT = 10 eV": {"value": 1.5e-13, "with_the_methods'_highest_and_lowest_ionisation_energies": [1.4e-13, 1.5e-13]}}, "on_G₀W₀'s_levels": {"G₀W₀_levels_[binding_eV,kinetic_eV,electrons,make-up]": [[6.9, 101.6, 2, "67% C 2p, 29% Ni 3d"], [7.8, 208.9, 2, "87% Ni 3d"], [8.1, 216.4, 2, "90% Ni 3d"], [8.3, 35.4, 2, "92% C 2p"], [9.1, 173.1, 4, "70% Ni 3d, 26% C 2p"], [9.4, 115.3, 2, "50% C 2p, 46% Ni 3d"], [11.1, 38.4, 2, "80% C 2p"], [12.3, 38.5, 2, "71% C 2p, 25% H 1s"], [12.6, 40.4, 2, "86% C 2p"], [13.0, 32.7, 4, "70% C 2p, 26% H 1s"], [13.2, 43.4, 2, "68% C 2p, 23% H 1s"], [13.6, 34.4, 2, "67% C 2p, 27% H 1s"], [13.7, 41.7, 2, "62% C 2p, 27% H 1s"], [14.5, 28.5, 4, "68% C 2p, 24% H 1s"], [14.5, 34.0, 2, "70% C 2p, 23% H 1s"], [16.2, 31.5, 2, "63% C 2p, 27% H 1s"], [16.6, 36.5, 2, "60% C 2p, 21% H 1s"], [17.4, 33.8, 2, "51% C 2p, 25% H 1s"], [17.8, 36.3, 2, "51% C 2p, 23% C 2s"], [18.5, 34.8, 2, "36% C 2p, 32% H 1s"], [21.3, 40.5, 4, "48% C 2s, 27% C 2p"], [22.3, 42.8, 2, "55% C 2s, 30% C 2p"], [23.7, 38.8, 2, "57% C 2s, 23% C 2p"], [25.2, 41.1, 2, "66% C 2s"], [26.8, 38.7, 2, "64% C 2s, 25% C 2p"], [73.3, 125.5, 6, "99% Ni 3p", "DFT's"], [114.2, 66.1, 2, "97% Ni 3s", "DFT's"], [279.7, 435.5, 18, "99% C 1s", "DFT's"]], "BEB_cross_section_Å²": {"8 eV": 0.144, "10 eV": 1.05, "12 eV": 2.26, "15 eV": 4.96, "20 eV": 10.5, "30 eV": 18.7, "50 eV": 25.7, "70 eV": 27.4, "100 eV": 27.0, "200 eV": 22.2, "500 eV": 13.6, "1000 eV": 8.46}, "its_peak": {"eV": 78, "Å²": 27.5}, "BEB_rate_coefficient_for_Maxwellian_electrons_m³_per_s": {"kT = 2 eV": 1.3e-15, "kT = 3 eV": 7.8e-15, "kT = 5 eV": 4.2e-14, "kT = 10 eV": 2e-13}, "agreement": "Its first level, at 6.94 eV, is 1% above ωB97M-V's vertical ionisation energy. Its peak is 24% above that on Hartree–Fock's levels, and its rate at kT = 3 eV is 14% above theirs."}, "in_ωB97M-V": {"dipole_moment_D": 0.58, "mean_polarisability_Å³": 19.0}, "atoms_in_ωB97X-D3(BJ)_Å": "Ni 0.000 0.000 0.000; C 1.101 -0.942 1.530; C 0.509 -1.907 0.659; C 1.240 -2.958 -0.128; C -0.926 -1.803 0.787; C -1.211 -0.727 1.643; C 0.045 -0.158 2.069; H 2.169 -0.797 1.693; H 0.691 -3.222 -1.044; H 1.360 -3.878 0.468; H 2.242 -2.611 -0.419; H -1.649 -2.429 0.265; H -2.200 -0.357 1.913; H 0.156 0.689 2.745; C -0.124 1.923 -0.482; C -0.452 1.062 -1.557; C 0.515 0.088 -1.907; H -0.904 2.552 -0.042; H 0.900 2.299 -0.378; H -1.489 0.967 -1.899; H 1.580 0.348 -1.896; H 0.236 -0.723 -2.587", "notes_on_the_results": {"doubts": ["The double hybrid lies 0.90 eV outside the other functionals' range for the vertical ionisation energy. Either side may be wrong, as where one determinant describes a species badly.", "In the reference determinant of B2GP-PLYP-D3(BJ), Ni(MeCp)(allyl)⁺ at the neutral's structure is a mixture of spins (⟨S²⟩ is 1.12, against 0.75 for a pure doublet), which makes B2GP-PLYP-D3(BJ) less sure."]}, "run_times": ["ωB97X-D3(BJ) relaxations of a neutral species, with its vibrations, and its single points in four functionals and with spin–orbit coupling, and its ions at that structure, its Hartree–Fock orbitals and its dipole in small fields, in PySCF (22 atoms): 1,867 s on 8 vCPUs (AMD EPYC).", "ωB97X-D3(BJ) single points of a neutral and its cation, with the neutral's Hartree–Fock orbitals and G0W0 levels, in PySCF (22 atoms): 332 s on 8 vCPUs (AMD EPYC)."]}